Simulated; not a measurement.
{"formula": "CuPdRh2O6", "space_group": "Cmmm", "property": "relaxed structure and formation energy", "method": {"name": "r²SCAN", "program": "dft", "known_error": "On oxides and halides in our tests, it missed measured formation enthalpies by 0.07 eV per atom and volumes by 1% on average. Its competing phases and elements may have used any of our builds. Put on one zero, their energies agreed within 0.13 meV per atom in nine of ten, but about one magnetic run in fifty ended in another state."}, "notes": ["A learned potential took the relaxation's first steps, and DFT finished it. No distortion of lower symmetry was looked for, except any that an order of spins or orbitals brings, so the crystal may be unstable against one.", "The hull is built from a list of measured and predicted phases of these elements, in the same method. Most of those were relaxed by a learned potential and then loosely by DFT, which in a few left the potential's cell as it was.", "In our tests the cohesive energies of 22 transition metals missed by 0.4 eV per atom on average, and a compound carries its elements' errors in proportion.", "The states at the Fermi level are averaged over about 0.1 eV.", "A label such as O1 counts that element's sites, in the structure's order.", "The formation energy is relative to fcc Cu, fcc Pd (ferromagnetic in r²SCAN, unlike the real metal; the moments lower that metal by about 10 meV per Pd atom), fcc Rh and O₂ molecules.", "Our list of phases has no other structure of this formula, so none was compared.", "r²SCAN binds monovalent Cu in oxides too weakly against divalent Cu and the metal, by about 0.1 eV for each Cu atom in our test against measurement. So it makes Cu₂O unstable against CuO and Cu, though the real one is stable.", "Without a U, r²SCAN can turn an insulating oxide or halide with moments into a metal.", "The calculation leaves out spin–orbit coupling, which is strong on Rh, and can change or remove the moments, and with them the order and any gap.", "r²SCAN can give a metal moments that are too large, or that the real one lacks, and can choose the wrong order."], "values": {"formation_energy_eV_per_atom": -0.773, "energy_above_hull_meV_per_atom": 85, "cohesive_energy_eV_per_atom": 4.36, "band_gap_eV": 0.0, "states_at_fermi_level_per_eV_per_atom": 0.31, "unenhanced_sommerfeld_coefficient_mJ_per_K2_per_mol_of_atoms": 0.74, "density_g_per_cm3": 7.16, "volume_Å3_per_atom": 10.95, "magnetic_order": "ferromagnetic", "kind_of_order_is_decided_in_this_method": true, "net_moment_μB_per_formula_unit": 2.57, "dimensions_of_bonding": 3, "is_polar": false, "nearest_neighbours_Å": {"Pd–O": 1.92, "Rh–O": 1.95, "Cu–O": 2.08}, "neighbours": {"Cu": "8 O (4 at 2.08 and 4 at 2.62 Å)", "Pd": "4 O at 1.92 Å and 2 Pd at 3.06 Å [PdO₄ square]", "Rh": "6 O (4 at 1.95 and 2 at 2.10 Å) [RhO₆ octahedron, angles 77 to 103°]", "O1": "2 Cu at 2.08 Å and 2 Rh at 2.10 Å", "O2": "1 Pd at 1.92 Å, 2 Rh at 1.95 Å and 1 Cu at 2.62 Å"}, "shortest_distances_of_other_pairs_Å": {"Cu–Cu": 3.06, "Rh–Rh": 3.06, "Cu–Rh": 3.43, "Pd–Rh": 3.43, "Cu–Pd": 3.6}, "lowest_mixture_of_other_formulas": [{"formula": "RhO2", "space_group": "P4_2/mnm", "share_of_atoms": 0.6, "formation_energy_eV_per_atom": -0.956, "structure_is_from": "the Materials Project"}, {"formula": "CuPdO2", "space_group": "Pmna", "share_of_atoms": 0.4, "formation_energy_eV_per_atom": -0.711, "structure_is_from": "the Materials Project"}], "energy_above_that_mixture_meV_per_atom": 85}, "structure": {"cell": {"a": 7.205, "b": 9.925, "c": 3.062}, "sites": [["Cu", "2a", 0, 0, 0], ["Pd", "2b", 0.5, 0, 0], ["Rh", "4f", 0.25, 0.25, 0.5], ["O", "4j", 0, 0.1414, 0.5], ["O", "8p", 0.1894, 0.3635, 0]], "relaxed_in": "r²SCAN", "before_relaxation": {"source": "a calculated one from the Open Quantum Materials Database", "space_group": "Cmmm", "cell": {"a": 7.207, "b": 9.984, "c": 3.087}, "sites": [["Cu", "2a", 0, 0, 0], ["Pd", "2b", 0.5, 0, 0], ["Rh", "4f", 0.25, 0.25, 0.5], ["O", "4j", 0, 0.1416, 0.5], ["O", "8p", 0.1924, 0.3647, 0]]}}, "notes_on_the_results": {"notes": ["Through its 8 O, Cu shares edges with 2 Cu, 2 Pd and 8 Rh. Through its 4 O, Pd shares edges with 2 Cu, and corners with 8 Rh. Through its 6 O, Rh shares edges with 4 Cu and 2 Rh, and corners with 4 Pd and 2 Rh (Rh–O–Rh 118°)."]}, "run_times": {"relaxation_and_ground_state": ["The learned potential PET-MAD, first guess at the structure, which DFT may not use (10 atoms): 15 s on 4 vCPUs (AMD EPYC).", "r²SCAN single point, 8 runs (10 atoms): from 10 s (96 k-points, spin-polarised) to 16 s (384 k-points, spin-polarised, light settings) on 4 vCPUs (AMD EPYC), summing to 1.8 min.", "r²SCAN single point, 18 runs (spin-polarised): from 10 s (20 atoms, 144 k-points, light settings) to 76 s (40 atoms, 240 k-points) on 16 vCPUs (AMD EPYC), summing to 5.7 min.", "r²SCAN relaxation, 3 runs (spin-polarised): from 14 s (10 atoms, 360 k-points, 6 steps) to 79 s (40 atoms, 96 k-points, 7 steps) on 16 vCPUs (AMD EPYC), summing to 2.2 min.", "r²SCAN single point with band energies (10 atoms, 960 k-points, bands at 322 k-points, spin-polarised): 25 s on 16 vCPUs (AMD EPYC).", "Together these used 2.4 vCPU-hours."]}}